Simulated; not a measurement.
{"formula": "Y2Au3ZnAl4", "space_group": "P-4m2", "property": "plasma frequency and Fermi velocity", "method": {"name": "r²SCAN", "program": "The DFT code and BoltzTraP2 26.3.1", "known_error": "In our tests on 28 metals, its plasma frequencies missed the measured ones by 13% in the median and were mostly too high, most of all in the magnets Fe and FeSn, at 1.7 and 2.6 times the measured."}, "notes": ["BoltzTraP2 interpolated the bands from 252 irreducible k-points. The sums over the Fermi surface are at 300 K, without spin–orbit coupling. The plasma frequency is Drude's, unscreened. All electrons are taken to have one mean free path λ, which isn't calculated. Correlations that make electrons heavier are left out."], "values": {"plasma_frequency_eV": 5.35, "rms_fermi_velocity_1e5_m_per_s": 7.45, "resistivity_times_mean_free_path_1e-16_ohm_m2": 13.3, "lowest_plasma_frequency_eV": 4.52, "highest_plasma_frequency_eV": 5.72, "resistivity_times_mean_free_path_along_best_axis_1e-16_ohm_m2": 11.9, "resistivity_times_mean_free_path_along_worst_axis_1e-16_ohm_m2": 17.6}, "structure": {"cell": {"a": 4.244, "c": 10.65}, "sites": [["Y", "2g", 0, 0.5, 0.246], ["Au", "1a", 0, 0, 0], ["Au", "2g", 0, 0.5, 0.6353], ["Zn", "1b", 0.5, 0.5, 0], ["Al", "1c", 0.5, 0.5, 0.5], ["Al", "1d", 0, 0, 0.5], ["Al", "2g", 0, 0.5, 0.8661]], "relaxed_in": "r²SCAN", "starting_structure": "a calculated one from the Alexandria database"}, "ground_state": {"method": "r²SCAN", "program": "dft", "energy_above_hull_meV_per_atom": 0, "magnetic_order": "none"}, "notes_on_the_results": {"notes": ["The plasma frequency is 5.72 eV in the ab plane and 4.52 along c, with a root mean square of 5.35. On their own k-mesh, these sums have 0.38 states per eV and atom at the Fermi level.", "The resistivity times λ is 11.9 × 10⁻¹⁶ Ω m² in the ab plane and 17.6 along c, with a harmonic mean of 13.3."]}, "run_times": {"this_property": ["r²SCAN single point with band energies (10 atoms, 256 k-points, bands at 50 k-points): 22 s on 4 vCPUs (AMD EPYC).", "r²SCAN single point with band energies, 4 runs (10 atoms, 256 k-points): from 14 s (bands at 252 k-points) to 19 s (bands at 320 k-points) on 16 vCPUs (AMD EPYC), summing to 65 s.", "BoltzTraP2, band interpolation and Boltzmann transport, 3 runs (10 atoms, 6 bands): from 9 s (50 irreducible k-points) to 10 s (252 irreducible k-points) on 4 vCPUs (AMD EPYC), summing to 28 s.", "Together these used 21 vCPU-minutes."]}}